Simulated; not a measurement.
{"formula": "PdB2S4O16", "space_group": "P-1", "property": "electronic permittivity and Born charges", "method": {"name": "HSE06 perturbation theory, with the ions held, on the structure from r²SCAN+rVV10", "program": "dft", "known_error": "In our tests of HSE06 on 19 crystals without moments, the electronic permittivity was typically 2% from the measured one, and at worst 35% too low."}, "notes": ["The indices and the reflectance, at normal incidence, hold well below the gap and above the vibrations, and the polarisability is by Clausius and Mossotti's relation. A single permittivity is a mean over directions, and the single index and the reflectance follow from the mean electronic permittivity. The principal indices are listed lowest first, and the birefringence is their spread.", "Tensors have x along a and y in the plane of a and b, and a Born tensor is that of the atom at its site's listed position, with a row for each direction of the field. An element's sites are numbered in the structure's order.", "The structure's stability wasn't tested in HSE06.", "The remaining notes are on the crystal's structure and ground state.", "In our tests on compounds of Rh, Ir, Pd, Pt or Au with oxygen or a halogen, the gap in r²SCAN+rVV10 was typically 30 to 50% narrower than HSE06's, which may itself be too wide."], "values": {"electronic_permittivity": 2.57, "refractive_index": 1.6, "principal_refractive_indices": [1.521, 1.621, 1.666], "birefringence": 0.145, "reflectance_below_the_gap": 0.054, "electronic_polarisability_Å3_per_formula_unit": 23.0, "electronic_permittivity_tensor": [[2.37, -0.01, 0.14], [-0.01, 2.65, -0.05], [0.14, -0.05, 2.7]], "born_charges_e": [{"site": "Pd", "mean": 2.04, "tensor": [[1.41, -0.05, 0.66], [-0.25, 2.07, -0.08], [0.84, -0.22, 2.65]]}, {"site": "B", "mean": 2.75, "tensor": [[2.0, -0.24, 0.4], [0.02, 3.23, -0.47], [-0.31, 0.34, 3.02]]}, {"site": "S1", "mean": 3.77, "tensor": [[2.76, -0.04, 0.53], [0.1, 4.3, -0.67], [-0.15, -0.56, 4.26]]}, {"site": "S2", "mean": 3.78, "tensor": [[3.77, -0.26, -0.17], [0.53, 3.68, 0.4], [0.81, -0.28, 3.87]]}, {"site": "O1", "mean": -1.4, "tensor": [[-1.61, 0.04, -0.7], [-0.28, -0.77, -0.39], [-1.19, -0.1, -1.81]]}, {"site": "O2", "mean": -1.7, "tensor": [[-1.29, 0.63, -0.72], [0.89, -1.94, 1.17], [-0.67, 0.85, -1.87]]}, {"site": "O3", "mean": -1.39, "tensor": [[-0.61, 0.01, -0.08], [-0.42, -1.92, 0.99], [0.38, 1.11, -1.64]]}, {"site": "O4", "mean": -1.53, "tensor": [[-1.25, -0.31, 0.36], [-0.63, -1.71, 0.75], [0.57, 0.71, -1.62]]}, {"site": "O5", "mean": -1.55, "tensor": [[-0.87, -0.09, -0.19], [-0.11, -1.66, -0.72], [-0.04, -0.92, -2.12]]}, {"site": "O6", "mean": -1.65, "tensor": [[-1.11, 0.35, 0.07], [0.33, -2.37, -0.89], [0.1, -0.92, -1.47]]}, {"site": "O7", "mean": -1.02, "tensor": [[-1.0, -0.28, -0.19], [-0.34, -1.12, -0.04], [-0.18, -0.04, -0.94]]}, {"site": "O8", "mean": -1.08, "tensor": [[-1.5, 0.21, 0.37], [0.03, -0.75, -0.11], [0.26, -0.08, -1.0]]}]}, "structure": {"cell": {"a": 5.294, "b": 7.163, "c": 7.909, "alpha": 73.63, "beta": 78.81, "gamma": 92.91}, "sites": [["Pd", "1a", 0, 0, 0], ["B", "2i", 0.1022, 0.2787, 0.4781], ["S", "2i", 0.0754, 0.4266, 0.7605], ["S", "2i", 0.2669, 1.0117, 0.3128], ["O", "2i", 0.0639, 0.0832, 0.2145], ["O", "2i", 0.1158, 0.4369, 0.3119], ["O", "2i", 0.1074, 0.7366, 0.109], ["O", "2i", 0.168, 0.8069, 0.4468], ["O", "2i", 0.2147, 0.3568, 0.6038], ["O", "2i", 0.2818, 0.1398, 0.4364], ["O", "2i", 0.2648, 0.5151, 0.8257], ["O", "2i", 0.5152, 1.0035, 0.2128]], "relaxed_in": "r²SCAN+rVV10", "starting_structure": "a guess, made by putting other elements into another crystal's structure, and relaxing or resizing it with learned potentials"}, "ground_state": {"method": "r²SCAN+rVV10", "program": "dft", "energy_above_hull_meV_per_atom": 6, "magnetic_order": "none"}, "notes_on_the_results": {"notes": ["Light that passes straight through the layers has indices of 1.619 and 1.665, which differ by 0.045."]}, "run_times": {"this_property": ["HSE06 single point (23 atoms, 16 k-points): 14 s on 16 vCPUs (AMD EPYC).", "HSE06 DFPT permittivity and Born charges with their ground state (23 atoms, 16 k-points, further k-points of its own for the field's response): 1.7 min on 16 vCPUs (Intel Xeon).", "Together these used 31 vCPU-minutes."]}}